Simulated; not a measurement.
{"formula": "C2H9N2O5PTi", "space_group": "P2_1/c", "property": "Bader charges", "method": {"name": "r²SCAN+U+rVV10 (U = 1.4 eV on Ti), with Bader's analysis of the density", "program": "our DFT code", "known_error": "In our tests on over 100 crystals, our DFT code's and VASP's mean charges of an element differed by 0.01 e in the median, and by about 0.3 e at most, in perchlorates, where our DFT code's match a calculation with all the electrons."}, "notes": ["Sites are numbered by element in the order of the structure's list, and are given only where an element's atoms differ by 0.05 e or more.", "A Bader charge is not an oxidation state: in a salt it's usually smaller, and in an alloy it also counts how the atoms share the space.", "Our own script averages the atoms' charges, and gives any maximum of the density on a bond between two like atoms of a non-metal or metalloid to those atoms.", "The remaining notes are on the crystal's structure and ground state.", "In our tests on oxides, the gap in r²SCAN with a U missed measured ones by 0.5 eV on average, and was about as often too wide as too narrow."], "structure": {"cell": {"a": 9.211, "b": 7.218, "c": 9.914, "beta": 100.44}, "sites": [["N", "4e", 0.0058, 0.2158, 0.1212], ["N", "4e", 0.3507, 0.5959, 0.0733], ["H", "4e", 0.0382, 0.5824, 0.3706], ["H", "4e", 0.0699, 0.2549, 0.2144], ["H", "4e", 0.0687, 0.2074, 0.0453], ["H", "4e", 0.0732, 0.5098, 0.9028], ["H", "4e", 0.1482, 0.6325, 0.1358], ["H", "4e", 0.1901, 0.6671, 0.8381], ["H", "4e", 0.2232, 0.6667, 0.5748], ["H", "4e", 0.3387, 0.044, 0.5621], ["H", "4e", 0.3998, 0.6369, -0.0065], ["Ti", "4e", 0.4891, 0.137, 0.2323], ["C", "4e", 0.118, 0.6503, 0.9133], ["C", "4e", 0.2059, 0.6852, 0.0565], ["P", "4e", 0.289, 0.1319, 0.9135], ["O", "4e", 0.1201, 0.1251, 0.8731], ["O", "4e", 0.328, 0.1511, 0.0708], ["O", "4e", 0.3442, 0.1943, 0.3489], ["O", "4e", 0.3582, 0.5463, 0.3686], ["O", "4e", 0.4501, 0.6324, 0.7709]], "relaxed_in": "r²SCAN+U+rVV10 (U = 1.4 eV on Ti)", "starting_structure": "a measured one from the Crystallography Open Database"}, "values": {"mean_charges_e": {"N": -1.17, "H": 0.29, "Ti": 2.41, "C": 0.33, "P": 3.88, "O": -1.44}, "charges_of_unlike_sites_e": {"H1": 0.53, "H2": 0.51, "H3": 0.49, "H4": 0.03, "H5": 0.02, "H6": 0.1, "H7": 0.07, "H8": 0.43, "H9": 0.43, "C1": 0.29, "C2": 0.36, "O1": -1.54, "O2": -1.52, "O3": -1.5, "O4": -1.51, "O5": -1.14}, "mean_basin_volumes_Å3": {"N": 12.6, "H": 4.0, "Ti": 7.0, "C": 7.5, "P": 2.8, "O": 15.2}}, "ground_state": {"method": "r²SCAN+U+rVV10", "program": "our DFT code", "energy_above_hull_meV_per_atom": 38, "magnetic_order": "none"}, "run_times": {"this_property": ["Our DFT code, r²SCAN+U+rVV10 single point with Bader charges (80 atoms, 60 k-points): 68 s on 16 vCPUs (Intel Xeon)."]}}